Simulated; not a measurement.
{"formula": "Tl3Y2ScS6", "space_group": "C2/m", "property": "Bader charges", "method": {"name": "r²SCAN+rVV10, with Bader's analysis of the density", "program": "our DFT code", "known_error": "In our tests on over 100 crystals, our DFT code's and VASP's mean charges of an element differed by 0.01 e in the median, and by about 0.3 e at most, in perchlorates, where our DFT code's match a calculation with all the electrons."}, "notes": ["A Bader charge is not an oxidation state: in a salt it's usually smaller, and in an alloy it also counts how the atoms share the space.", "Our own script averages the atoms' charges, and gives any maximum of the density on a bond between two like atoms of a non-metal or metalloid to those atoms.", "The values leave out spin–orbit coupling.", "The remaining notes are on the crystal's structure and ground state.", "The gap in r²SCAN+rVV10 is typically 20 to 30% too narrow, by our tests.", "With spin–orbit coupling a gap in r²SCAN+rVV10 is usually too narrow, so it needn't be nearer the real one than the gap without."], "structure": {"cell": {"a": 6.795, "b": 11.76, "c": 7.781, "beta": 106.9}, "sites": [["Tl", "2a", 0, 0, 0], ["Tl", "4g", 0, 0.3309, 0], ["Y", "4h", 0, 0.1666, 0.5], ["Sc", "2d", 0, 0.5, 0.5], ["S", "4i", 0.246, 0, 0.6991], ["S", "8j", 0.2253, 0.3401, 0.6956]], "relaxed_in": "r²SCAN+rVV10", "starting_structure": "a calculated one from the Alexandria database"}, "values": {"mean_charges_e": {"Tl": 0.62, "Y": 2.01, "Sc": 1.88, "S": -1.29}, "mean_basin_volumes_Å3": {"Tl": 28.7, "Y": 14.4, "Sc": 10.4, "S": 28.7}}, "ground_state": {"method": "r²SCAN+rVV10", "program": "our DFT code", "energy_above_hull_meV_per_atom": 8, "magnetic_order": "none"}, "run_times": {"this_property": ["Our DFT code, r²SCAN+rVV10 single point with Bader charges (12 atoms, 180 k-points): 14 s on 16 vCPUs (Intel Xeon)."]}}